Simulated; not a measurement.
{"formula": "CaAl2Sb2O7", "space_group": "R32", "property": "phonon spectrum", "method": {"name": "harmonic phonons by finite displacements in r²SCAN", "program": "The DFT code for the forces and phonopy 4.13 for the dynamical matrices, with our own scripts for the force constants, their interpolation and the sums", "known_error": "In our tests of r²SCAN on insulators without moments, the highest optical frequency at Γ, without any longitudinal shift, was typically 1.3% from the measured one (91 crystals) and the entropy at 298 K 1.2% (62), with nine in ten within about 6 and 4%, but one soft polar mode was 30% too low. Those tests had phonopy's usual interpolation, and not this one, which hasn't been tested against measurement. It's least sure for the softest sound waves, which it can make too stiff or too soft, and so for the displacements, above all in layers, chains or molecules."}, "notes": ["The force constants are from frozen waves at 4 distinct wavevectors, on a superlattice that is at least 10 Å across.", "The LO–TO splitting is from Born charges and ε∞ found by perturbation theory with r²SCAN.", "The optical frequencies at Γ are without the shift of the longitudinal modes.", "The sums over the modes are given whether or not the crystal survives to each temperature, and leave out anharmonicity and thermal expansion.", "An instability between the calculated wavevectors could be missed, as could a weak one to a uniform strain.", "The Debye temperature is that of a Debye spectrum with the same mean frequency, and can lie far from the usual one, which rests on the sound waves.", "Wavevectors q are in the reciprocal axes of the conventional cell.", "The values leave out spin–orbit coupling.", "The remaining notes are on the crystal's structure and ground state.", "The gap in r²SCAN is typically 20 to 30% too narrow, by our tests."], "values": {"has_imaginary_modes": false, "highest_frequency_cm-1": 992, "optical_frequencies_at_gamma_cm-1": [55, 55, 115, 115, 131, 178, 178, 208, 222, 235, 235, 253, 253, 271, 285, 361, 361, 387, 387, 438, 553, 553, 558, 571, 571, 682, 711, 711, 713, 713, 725, 734, 965], "highest_longitudinal_frequency_at_gamma_cm-1": 992, "frequencies_at_zone_boundary_cm-1": {"q = (0, 0, 3/2)": [35, 35, 44, 44, 101, 105, 135, 135, 171, 171, 200, 215, 215, 249, 264, 264, 267, 300, 369, 369, 381, 381, 439, 552, 552, 572, 572, 639, 683, 711, 711, 713, 713, 722, 738, 992], "q = (0, 1/2, 1)": [68, 77, 81, 93, 100, 140, 150, 151, 156, 170, 175, 194, 223, 234, 255, 261, 279, 298, 337, 347, 381, 388, 435, 559, 565, 593, 597, 598, 629, 705, 717, 718, 738, 774, 784, 961], "q = (1/2, 0, 1/2)": [69, 77, 83, 91, 114, 120, 140, 155, 164, 173, 173, 191, 226, 238, 258, 274, 274, 288, 332, 349, 373, 396, 437, 551, 565, 589, 597, 619, 622, 703, 713, 720, 739, 774, 789, 958]}, "dispersion_cm-1": {"(ζ, 0, 0)": {"ζ = 0": [0, 0, 0, 55, 56, 115, 120, 131, 178, 199, 208, 222, 235, 242, 253, 259, 271, 285, 361, 368, 387, 402, 438, 553, 558, 559, 571, 600, 682, 711, 711, 713, 725, 734, 810, 965], "ζ = 3/4*": [57, 66, 71, 84, 95, 114, 134, 155, 163, 170, 179, 205, 238, 245, 249, 262, 269, 292, 351, 362, 379, 395, 436, 558, 561, 579, 588, 608, 644, 708, 712, 720, 736, 754, 774, 971], "ζ = 3/2": [68, 77, 81, 93, 100, 140, 150, 151, 156, 170, 175, 194, 223, 234, 255, 261, 279, 298, 337, 347, 381, 388, 435, 559, 565, 593, 597, 598, 629, 705, 717, 718, 738, 774, 784, 961]}, "(ζ, ζ, 0)": {"ζ = 0": [0, 0, 0, 55, 56, 115, 120, 131, 178, 199, 208, 222, 235, 242, 253, 259, 271, 285, 361, 368, 387, 402, 438, 553, 558, 559, 571, 600, 682, 711, 711, 713, 725, 734, 810, 965], "ζ = 1/3*": [74, 91, 96, 100, 104, 120, 138, 147, 160, 168, 173, 188, 219, 243, 257, 260, 285, 294, 344, 348, 380, 382, 434, 548, 572, 588, 601, 612, 619, 708, 721, 730, 738, 775, 775, 958], "ζ = 1/2": [68, 77, 81, 93, 100, 140, 150, 151, 156, 170, 175, 194, 223, 234, 255, 261, 279, 298, 337, 347, 381, 388, 435, 559, 565, 593, 597, 598, 629, 705, 717, 718, 738, 774, 784, 961]}, "(0, 0, ζ)": {"ζ = 0": [0, 0, 0, 55, 55, 115, 115, 131, 178, 178, 211, 235, 235, 253, 253, 263, 274, 285, 361, 361, 387, 387, 438, 553, 553, 571, 571, 638, 682, 711, 711, 713, 713, 727, 734, 992], "ζ = 3/4*": [20, 23, 47, 57, 58, 110, 125, 137, 174, 178, 206, 217, 228, 255, 258, 263, 269, 295, 364, 365, 384, 385, 438, 551, 553, 571, 573, 638, 683, 711, 712, 712, 713, 725, 737, 992], "ζ = 3/2": [35, 35, 44, 44, 101, 105, 135, 135, 171, 171, 200, 215, 215, 249, 264, 264, 267, 300, 369, 369, 381, 381, 439, 552, 552, 572, 572, 639, 683, 711, 711, 713, 713, 722, 738, 992]}}, "density_of_states": {"bin_width_cm-1": 50, "percent_of_modes": [1, 11, 8, 12, 7, 11, 3, 8, 3, 0, 1, 10, 5, 1, 12, 5, 0, 0, 0, 3]}, "mean_frequency_cm-1": 386, "mean_frequency_by_element_cm-1": {"Ca": 186, "Al": 481, "Sb": 167, "O": 450}, "debye_temperature_of_the_mean_frequency_K": 741, "widest_gap_cm-1": 147, "branch_groups": [{"branches": 18, "range_cm-1": [0, 300], "kinetic_energy_percent": {"O": 46, "Sb": 29, "Ca": 16}}, {"branches": 4, "range_cm-1": [332, 402], "kinetic_energy_percent": {"O": 61, "Al": 33}}, {"branches": 1, "range_cm-1": [433, 439], "kinetic_energy_percent": {"O": 50, "Al": 45}}, {"branches": 6, "range_cm-1": [547, 683], "kinetic_energy_percent": {"O": 78, "Al": 14}}, {"branches": 6, "range_cm-1": [703, 810], "kinetic_energy_percent": {"O": 71, "Al": 28}}, {"branches": 1, "range_cm-1": [957, 992], "kinetic_energy_percent": {"O": 81, "Al": 19}}], "zero_point_energy_meV_per_atom": 71.8, "vibrational_free_energy_meV_per_atom": {"50 K": 72, "100 K": 70, "200 K": 60, "298 K": 42, "600 K": -45, "1000 K": -216}, "vibrational_entropy_J_per_K_mol_atoms": {"50 K": 1.8, "100 K": 5.8, "200 K": 13.6, "298 K": 20.1, "600 K": 34.7, "1000 K": 46.7}, "isochoric_heat_capacity_J_per_K_mol_atoms": {"50 K": 3.6, "100 K": 8.3, "200 K": 14.5, "298 K": 18.3, "600 K": 22.7, "1000 K": 24.1}, "isochoric_specific_heat_at_298_K_J_per_g_K": 0.487, "mean_on_site_force_constant_N_per_m": {"Ca": 91, "Al": 457, "Sb": 373, "O": 246}, "rms_displacement_along_one_axis_at_298_K_Å": {"Ca": 0.094, "Al": 0.085, "Sb": 0.087, "O": 0.106}, "rms_displacement_along_one_axis_at_0_K_Å": {"Ca": 0.051, "Al": 0.046, "Sb": 0.037, "O": 0.061}, "rms_displacement_by_axis_at_298_K_Å": {"Ca": {"c": 0.093, "perpendicular to c": 0.094}, "Al": {"c": 0.091, "perpendicular to c": 0.081}, "Sb": {"c": 0.086, "perpendicular to c": 0.087}, "O": {"c": 0.111, "perpendicular to c": 0.103}}}, "structure": {"cell": {"a": 5.271, "c": 22.7}, "sites": [["Ca", "3a", 0, 0, 0], ["Al", "6c", 0, 0, 0.4239], ["Sb", "6c", 0, 0, 0.2221], ["O", "3b", 0, 0, 0.5], ["O", "18f", -0.0004, 0.6311, 0.0654]], "relaxed_in": "r²SCAN", "starting_structure": "a calculated one, made by putting other elements into a structure from the Materials Project or the Crystallography Open Database and relaxing it with the learned potential PET-OMat"}, "ground_state": {"method": "r²SCAN", "program": "dft", "energy_above_hull_meV_per_atom": 54, "magnetic_order": "none"}, "notes_on_the_results": {"notes": ["For the interpolation, each force constant, apart from the dipoles' part, which is summed by Ewald's method, is shared among its pair's periodic images, with weights that fall as the seventh power of their distance, and the shares are then adjusted to meet Born and Huang's conditions of rotational invariance and zero stress. That leaves the modes at the superlattice's own wavevectors as they were calculated.", "The zone's boundary is listed only where a wave doubles the cell. The softest mode there has 60% of its kinetic energy on Sb, 27% on O and 10% on Al, and moves the atoms mostly perpendicular to c.", "The dispersion's lines are in the reciprocal axes of the conventional cell, and run from Γ up to the wave that doubles the primitive cell. A point with * is interpolated, which is least sure for the lowest branches, and can make a real mode imaginary, or an imaginary one real. At ζ = 0 the longitudinal modes have their shift for that direction."]}, "run_times": {"this_property": ["r²SCAN single point, 15 runs (12 atoms, 128 k-points): 15 to 24 s each on 4 vCPUs (AMD EPYC), summing to 5.6 min.", "r²SCAN single point, 44 runs (24 atoms, 64 k-points): 11 to 17 s each on 16 vCPUs (AMD EPYC), summing to 9.7 min.", "r²SCAN DFPT permittivity and Born charges with their ground state (12 atoms, 49 k-points, further k-points of its own for the field's response): 11 s on 16 vCPUs (AMD EPYC).", "phonopy, phonon spectrum and thermal properties from given force constants (12 atoms): 7 s on 4 vCPUs (Intel Xeon).", "phonopy, phonon spectrum and thermal properties from given force constants (12 atoms): 26 s on 1 vCPU (Intel Xeon).", "phonopy, phonon density of states from given force constants (12 atoms): 10 s on 1 vCPU (Intel Xeon).", "phonopy, phonon dispersion from given force constants (12 atoms): 1 s on 1 vCPU (Intel Xeon).", "Together these used 3.0 vCPU-hours."]}}